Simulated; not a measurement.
{"formula": "AgCr2O6", "space_group": "P-1", "property": "magnetic ground state among collinear orders", "method": {"name": "r²SCAN+U (U = 1 eV on Cr)", "program": "dft", "known_error": "On oxides and halides with a U in our tests, it told rightly whether a magnet has a net moment or is an antiferromagnet in 158 of 184, missed measured ordered moments by 0.3 μB on average, and gave an order to 10 of 11 that really have none. Its competing phases and elements may have used one too. Put on one zero, their energies agreed within 0.13 meV per atom in nine of ten, but about one magnetic run in fifty ended in another state."}, "notes": ["The moments are spins alone, and a site's is that within a sphere whose radius is about 0.4 of its atom's shortest bond.", "A label such as Cr1 counts that element's sites, in the structure's order."], "caution": "Some of these results are doubtful; see the notes after them.", "values": {"magnetic_order": "ferromagnetic", "kind_of_order_is_decided_in_this_method": false, "net_moment_μB_per_formula_unit": 1.0, "magnetisation_T": 0.087, "site_moments_μB": {"Ag": -0.04, "Cr1": 0.76, "Cr2": 0.08, "O3": -0.06, "O4": 0.03, "O5": -0.07}, "list_of_orders": [{"order": "parallel spins", "energy_meV_per_magnetic_atom": 0}, {"order": "spins opposed in none of the Cr1–Cr1 pairs at 4.08 Å, all at 4.73 Å and none at 6.29 Å", "energy_meV_per_magnetic_atom": 0.2}, {"order": "spins opposed in none of the Cr1–Cr1 pairs at 4.08 Å, none at 4.73 Å and all at 6.29 Å", "energy_meV_per_magnetic_atom": 1.7}, {"order": "spins opposed in all of the Cr1–Cr1 pairs at 4.08 Å, none at 4.73 Å and none at 6.29 Å", "energy_meV_per_magnetic_atom": 2.4}]}, "structure": {"cell": {"a": 5.581, "b": 7.108, "c": 7.19, "alpha": 83.53, "beta": 76.65, "gamma": 76.24}, "sites": [["Ag", "2i", 0.2455, 0.0983, 0.4012], ["Cr", "2i", 0.2296, 0.1944, 0.8879], ["Cr", "2i", 0.2743, 0.6129, 0.2838], ["O", "2i", 0.0456, 0.628, 0.1578], ["O", "2i", 0.1739, 0.7743, 0.4407], ["O", "2i", 0.18, 0.0949, 0.1018], ["O", "2i", 0.325, 0.4013, 0.39], ["O", "2i", 0.3297, 0.0523, 0.7113], ["O", "2i", 0.4549, 0.3458, 0.8636]], "relaxed_in": "r²SCAN+U (U = 1 eV on Cr)", "starting_structure": "a calculated one from the Alexandria database"}, "ground_state": {"method": "r²SCAN+U", "program": "dft", "energy_above_hull_meV_per_atom": 77}, "notes_on_the_results": {"notes": ["By their coarse meshes of k-points, the list's energies can be several meV off.", "The magnetic order is undecided, since the lowest states are too close to rank with confidence. One of them has opposed spins and no net moment, and the values are for another.", "This is the lowest state found from 18 collinear starts. The list's distances and energies, per magnetic atom, are from rougher runs with fewer k-points, on the structure relaxed from parallel spins. With the full k-points, and relaxed only where that promised a gain, the best other state lies 0.2 meV per magnetic atom higher. The gap depends on the order: in r²SCAN+U and on the same k-points, another state, with opposed spins and no net moment, has a gap that is 0.11 eV wider. In the rougher runs, an opposed order at +2.4 meV per magnetic atom has a gap in r²SCAN+U that is 0.22 eV wider than parallel spins'. The list leaves out further states, from +2.7 up. The atoms that count as magnetic here are half of the Cr.", "The electrons with a U may settle in several states, and this is the lowest that a search found in this cell.", "In our tests on oxides of tetravalent or pentavalent Cr, so narrow a gap in r²SCAN with a U was typically a quarter of HSE06's. So it may be several times too narrow, though the only one that we could set against measurement was too wide."]}}